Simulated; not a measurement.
{"formula": "BaPdAg", "space_group": "P-6m2", "property": "relaxed structure and formation energy", "method": {"name": "r²SCAN", "program": "dft", "known_error": "On alloys and other crystals with few anions or none in our tests, it missed measured formation enthalpies by 0.05 eV per atom and volumes by 1.5% on average. Its competing phases and elements may have used any of our builds. Put on one zero, their energies agreed within 0.13 meV per atom in nine of ten, but about one magnetic run in fifty ended in another state."}, "notes": ["A learned potential took the relaxation's first steps, and DFT finished it. No distortion of lower symmetry was looked for, except any that an order of spins or orbitals brings, so the crystal may be unstable against one.", "The hull is built from a list of measured and predicted phases of these elements, in the same method. Most of those were relaxed by a learned potential and then loosely by DFT, which in a few left the potential's cell as it was.", "In our tests the cohesive energies of 22 transition metals missed by 0.4 eV per atom on average, and a compound carries its elements' errors in proportion.", "The states at the Fermi level are averaged over about 0.1 eV.", "The formation energy is relative to bcc Ba, fcc Pd (ferromagnetic in r²SCAN, unlike the real metal; the moments lower that metal by about 10 meV per Pd atom) and fcc Ag.", "Our list of phases has no other structure of this formula, so none was compared."], "values": {"formation_energy_eV_per_atom": -0.408, "energy_above_hull_meV_per_atom": 61, "cohesive_energy_eV_per_atom": 3.41, "band_gap_eV": 0.0, "states_at_fermi_level_per_eV_per_atom": 0.34, "unenhanced_sommerfeld_coefficient_mJ_per_K2_per_mol_of_atoms": 0.8, "density_g_per_cm3": 7.02, "volume_Å3_per_atom": 27.73, "magnetic_order": "none", "dimensions_of_bonding": 3, "is_polar": false, "nearest_neighbours_Å": {"Pd–Ag": 2.7, "Ba–Pd": 3.48}, "neighbours": {"Ba": "6 Pd at 3.48 Å and 6 Ag at 3.48 Å", "Pd": "3 Ag at 2.70 Å and 6 Ba at 3.48 Å", "Ag": "3 Pd at 2.70 Å and 6 Ba at 3.48 Å"}, "lowest_mixture_of_other_formulas": [{"formula": "BaAg2", "space_group": "P6/mmm", "share_of_atoms": 0.5, "formation_energy_eV_per_atom": -0.291, "structure_is_from": "the Materials Project"}, {"formula": "BaPd2", "space_group": "Fd-3m", "share_of_atoms": 0.5, "formation_energy_eV_per_atom": -0.648, "structure_is_from": "the Materials Project"}], "energy_above_that_mixture_meV_per_atom": 61}, "structure": {"cell": {"a": 4.678, "c": 4.39}, "sites": [["Ba", "1a", 0, 0, 0], ["Pd", "1d", "1/3", "2/3", 0.5], ["Ag", "1f", "2/3", "1/3", 0.5]], "relaxed_in": "r²SCAN", "before_relaxation": {"source": "a calculated one from the Alexandria database", "space_group": "P-6m2", "cell": {"a": 4.744, "c": 4.406}, "sites": [["Ba", "1a", 0, 0, 0], ["Pd", "1d", "1/3", "2/3", 0.5], ["Ag", "1f", "2/3", "1/3", 0.5]]}}, "notes_on_the_results": {"notes": ["The BaAg₂ in the mixture lies 7 meV per atom below a measured form, which is in space group Imma (COD 2009180).", "No lower state came from starting with parallel spins."]}, "run_times": {"relaxation_and_ground_state": ["The learned potential PET-MAD, first guess at the structure, which DFT may not use (3 atoms): 11 s on 4 vCPUs (AMD EPYC).", "r²SCAN single point, 4 runs (3 atoms): from 5 s (8×8×8 k-mesh, light settings) to 10 s (8×8×8 k-mesh, spin-polarised, light settings) on 4 vCPUs (AMD EPYC), summing to 34 s.", "r²SCAN relaxation (3 atoms, 576 k-points, 7 steps): 12 s on 4 vCPUs (AMD EPYC).", "r²SCAN relaxation (3 atoms, 2,940 k-points, 4 steps): 9 s on 16 vCPUs (AMD EPYC).", "r²SCAN single point with band energies (3 atoms, 9×9×9 k-mesh, bands at 210 k-points): 11 s on 4 vCPUs (AMD EPYC).", "Together these used 6.9 vCPU-minutes."]}}